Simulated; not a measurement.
{"formula": "AgP3O9", "space_group": "C222_1", "property": "band gap and magnetic moments under pressure", "method": {"name": "r²SCAN, from cells of slightly less and more volume with the shape and atoms relaxed, at 0 K", "program": "dft", "known_error": "In our tests of r²SCAN on nine mostly stiff crystals without moments, the gap's dE/d ln V was on average 1.0 eV from the measured one and its dE/dP 7 meV per GPa, though a soft crystal's error per GPa can be many times that, and those tests say nothing of a magnet's slopes."}, "notes": ["The remaining notes are on the crystal's structure and ground state.", "r²SCAN can choose the wrong magnetic order, or give one to a crystal that really has none."], "caution": "The crystal's structure or ground state is in some doubt; see the notes after the results.", "structure": {"cell": {"a": 9.382, "b": 9.817, "c": 6.907}, "sites": [["Ag", "4a", 0.2106, 0, 0], ["P", "4a", 0.7165, 0, 0], ["P", "8c", 0.0067, 0.2907, 0.4634], ["O", "4b", 0, 0.3503, 0.25], ["O", "8c", 0.0323, 0.1447, 0.0232], ["O", "8c", 0.1094, 0.3822, 0.9345], ["O", "8c", 0.1527, 0.325, 0.5403], ["O", "8c", 0.2023, 0.034, 0.6802]], "relaxed_in": "r²SCAN", "starting_structure": "a calculated one from the Alexandria database"}, "values": {"gap_slope_with_pressure_meV_per_GPa": 36.2, "gap_slope_with_log_volume_eV": -2.16, "least_direct_gap_slope_with_log_volume_eV": -2.04, "log_moment_slope_with_log_volume": -0.63, "hydrostatic_bulk_modulus_GPa": 59.5}, "ground_state": {"method": "r²SCAN", "program": "dft", "energy_above_hull_meV_per_atom": 70, "band_gap_eV": 0.62, "magnetic_order": "antiferromagnetic"}, "notes_on_the_results": {"notes": ["With 2% less and more volume (steps of 0.02 in ln V), and the shape and atoms relaxed, in the same magnetic order, the pressure changes by +1.27 and −1.12 GPa, which is a bulk modulus of 59.5 GPa. Each 1% of volume changes a by 0.39%, b by 0.26% and c by 0.35%.", "The r²SCAN gap changes by +43 meV when squeezed and by −43 meV when stretched, so dE/d ln V is −2.16 eV and dE/dP is 36.2 meV per GPa.", "The least direct gap changes by +41 meV when squeezed and by −41 meV when stretched, so its dE/d ln V is −2.04 eV and its dE/dP is 34.3 meV per GPa.", "The integral of the spin density's size, which is 0.12 μB per atom, changes by +1.30% when squeezed and by −1.24% when stretched, so d ln m/d ln V is −0.63.", "The remaining notes are on the crystal's structure and ground state.", "Without a U, the gap in r²SCAN of a compound with moments on an open d shell can be several times too narrow."]}, "run_times": {"this_property": ["r²SCAN relaxation in a fixed cell, 9 runs (52 atoms, 4×4×4 k-mesh, spin-polarised): from 56 s (2 steps) to 2.6 min (6 steps) on 16 vCPUs (AMD EPYC), summing to 17 min.", "r²SCAN single point with band energies, 3 runs (52 atoms, 4×4×4 k-mesh, spin-polarised): from 1.7 min (bands at 45 k-points) to 2.0 min (bands at 41 k-points) on 16 vCPUs (AMD EPYC), summing to 5.5 min.", "Together these used 6.1 vCPU-hours."]}}